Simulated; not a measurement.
{"formula": "Li2AuSn2", "space_group": "I4_1/amd", "property": "relaxed structure and formation energy", "method": {"name": "r²SCAN", "program": "dft", "known_error": "On alloys and other crystals with few anions or none in our tests, it missed measured formation enthalpies by 0.05 eV per atom and volumes by 1.5% on average. Its competing phases and elements may have used one too. Put on one zero, their energies agreed within 0.13 meV per atom in nine of ten, but about one magnetic run in fifty ended in another state."}, "notes": ["A learned potential took the relaxation's first steps, and DFT finished it. No distortion of lower symmetry was looked for, except any that an order of spins or orbitals brings, so the crystal may be unstable against one.", "The values with spin–orbit coupling rest on a further run, with no atom moved. All the others leave it out.", "The hull is built from a list of measured and predicted phases of these elements, in the same method. Most of those were relaxed by a learned potential and then loosely by DFT, which in a few left the potential's cell as it was.", "In our tests the cohesive energies of 22 transition metals missed by 0.4 eV per atom on average, and a compound carries its elements' errors in proportion.", "The states at the Fermi level are averaged over about 0.1 eV.", "The formation energy is relative to bcc Li, fcc Au and grey Sn.", "Our list of phases has no other structure of this formula, so none was compared.", "r²SCAN puts grey tin, the reference for Sn, about 0.1 eV per atom too far below white tin, the metal (against the real difference in Mehl et al., arXiv:2010.07168). So a metal's formation energy can be about 0.1 eV too high for each Sn atom, as our fit to measured intermetallics also finds, with a wide scatter. That changes its energy above the hull only where elemental Sn is a competing phase."], "structure": {"origin_choice": 2, "cell": {"a": 4.582, "c": 19.755}, "sites": [["Li", "8e", 0, 0.25, 0.0511], ["Au", "4a", 0, 0.75, 0.125], ["Sn", "8e", 0, 0.25, 0.202]], "relaxed_in": "r²SCAN", "before_relaxation": {"source": "a calculated one from the Materials Project", "space_group": "I4_1/amd", "origin_choice": 2, "cell": {"a": 4.568, "c": 19.901}, "sites": [["Li", "8e", 0, 0.25, 0.0521], ["Au", "4a", 0, 0.75, 0.125], ["Sn", "8e", 0, 0.25, 0.2023]]}}, "values": {"formation_energy_eV_per_atom": -0.47, "energy_above_hull_meV_per_atom": 0, "cohesive_energy_eV_per_atom": 3.09, "band_gap_eV": 0.0, "states_at_fermi_level_per_eV_per_atom": 0.27, "unenhanced_sommerfeld_coefficient_mJ_per_K2_per_mol_of_atoms": 0.63, "density_g_per_cm3": 7.18, "volume_Å3_per_atom": 20.73, "magnetic_order": "none", "formation_energy_with_spin_orbit_eV_per_atom": -0.479, "band_gap_with_spin_orbit_eV": 0.0, "states_at_fermi_level_with_spin_orbit_per_eV_per_atom": 0.27, "dimensions_of_bonding": 3, "is_polar": false, "nearest_neighbours_Å": {"Li–Au": 2.72, "Au–Sn": 2.75}, "neighbours": {"Li": "2 Au at 2.72 Å, 7 Sn (1 at 2.98, 2 at 3.01 and 4 at 3.24 Å) and 2 Li at 3.05 Å", "Au": "4 Li at 2.72 Å and 4 Sn at 2.75 Å", "Sn": "2 Au at 2.75 Å, 2 Sn at 2.97 Å and 7 Li (1 at 2.98, 2 at 3.01 and 4 at 3.24 Å)"}, "lowest_mixture_of_other_formulas": [{"formula": "Li2AuSn", "space_group": "F-43m", "share_of_atoms": 0.8, "formation_energy_eV_per_atom": -0.548, "structure_is_from": "the Materials Project"}, {"formula": "Sn", "share_of_atoms": 0.2}], "energy_above_that_mixture_meV_per_atom": -32}, "notes_on_the_results": {"notes": ["The relaxed crystal is itself among the listed phases, one from the Materials Project, and the Materials Project or the COD lists a sample in its space group.", "No moments survive from a start with parallel spins."]}, "run_times": {"relaxation_and_ground_state": ["r²SCAN single point, 4 runs (10 atoms): from 7 s (243 k-points, light settings) to 16 s (243 k-points, spin-polarised, light settings) on 4 vCPUs (AMD EPYC), summing to 46 s.", "r²SCAN relaxation (10 atoms, 243 k-points, 5 steps): 9 s on 16 vCPUs (AMD EPYC).", "r²SCAN single point with band energies (10 atoms, 243 k-points, bands at 127 k-points): 10 s on 16 vCPUs (AMD EPYC).", "r²SCAN single point with density of states (10 atoms, 147 k-points, 1,176-point k-mesh for the density of states): 8 s on 16 vCPUs (Intel Xeon).", "r²SCAN+SOC single point with density of states (10 atoms, 147 k-points, 1,176-point k-mesh for the density of states): 23 s on 16 vCPUs (AMD EPYC).", "Together these used 16 vCPU-minutes."]}}